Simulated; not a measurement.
{"material": "amorphous Be₀.₇B₀.₃O₀.₈₄N₀.₂₁ on GaN", "family": "amorphous insulators on GaN and silicon carbide", "design": {"channel": "GaN", "host": "Be", "guest": "B", "share": 0.3, "nitrogen": 0.2}, "what": "one cell of amorphous Be₀.₇B₀.₃O₀.₈₄N₀.₂₁", "formula": "Be52B22N16O61", "method": "Quenched from the melt with the learned potential PET-MAD, which also gave the vibrations, and relaxed with its cell in r²SCAN (our DFT code). The gap with vibrations is from one snapshot, so its difference from the gap at rest is noisy. A gap is at Γ. It passes over one filled level for every 20 anions, and up to as many empty ones that are spread over fewer than ten atoms. The optical permittivity is from r²SCAN in VASP.", "check_against_measurements": {"summary": "Barriers for holes were compared with 18 photoemission values from three groups, mostly of simple oxides on GaN. A change of insulator within one group's values was 0.63 eV off, against 1.03 eV for predicting no change, but among the metal oxides alone it was hardly better than predicting no change. Barriers for electrons failed the same check (1.6 eV off, no better than no change), and oxynitrides, the interface's own dipole and the other properties are unchecked.", "properties": {"barrier for holes": {"bar": "missed, with an error in a change of 0.63 eV, where 0.5 was allowed and predicting no change gives 1.03", "least_change_taken_as_resolved": "0.65 eV"}}, "failed": {"barrier for electrons": "an error in a change of 1.63 eV, against a bar of 0.50 and 1.60 for predicting no change"}}, "known_limit": "Against 12 measured cases on GaN and SiC, ten of this method's conduction edges were within about 0.8 eV, as often high as low. MgO's was about 3 eV too low, and that of an oxide of Al and Ti 1.5 eV too high. So a change in the barrier for electrons between insulators was no better than predicting none.", "caveats": ["By our own rule, a cell is partly crystallised if its cations' strongest Bragg peak is over half a perfect crystal's. Glassy ones have 0.15 to 0.4 of it, and some lie between.", "The hybrid's gaps of these glasses can miss those of real films by about 2 eV either way. Silica's is 9.9 eV against a measured 8.9 (Afanas'ev and Stesmans, 2000), and MgO's barriers on GaN are 2.3 eV for holes and 0.1 for electrons, against a measured 1.2 and 2.8 (Supardan and colleagues, 2019)."], "quench_ps": 15.0, "partly_crystallised": false, "density_g_cm3": 2.271, "optical_permittivity_zz": 2.789, "gap_ev": {"r2scan": 5.153, "hse06": 6.238, "dielectric_dependent_pbe0": 8.066, "dielectric_dependent_pbe0_with_vibrations": 7.468}, "cations": {"B": {"anions_around": 2.955, "median_bond_angstrom": 1.404}, "Be": {"anions_around": 3.596, "median_bond_angstrom": 1.63}}, "largest_force_left_ev_angstrom": 0.05, "structure_from_learned_potential": {"lattice_angstrom": [[11.205, 0.0, 0.0], [0.0, 11.205, 0.0], [0.0, 0.0, 11.205]], "sites_fractional": [["B", 0.5811, 0.5956, 0.7642], ["Be", 0.2616, 0.8493, 0.7076], ["Be", 0.5905, 0.9378, 0.0376], ["N", 0.522, 0.4523, 0.0386], ["O", 0.9369, 0.7715, 0.3234], ["O", 0.6814, 0.3169, 0.6446], ["Be", 0.5169, 0.1729, 0.2857], ["Be", 0.8136, 0.2965, 0.6347], ["N", 0.8951, 0.5682, 0.9129], ["Be", 0.763, 0.6265, 0.8724], ["Be", 0.9801, 0.2771, 0.3522], ["O", 0.5162, 0.4605, 0.4311], ["O", 0.2891, 0.4932, 0.0247], ["O", 0.0882, 0.6852, 0.965], ["Be", 0.2427, 0.7088, 0.4755], ["O", 0.1728, 0.8679, 0.8162], ["O", 0.5851, 0.0972, 0.5561], ["Be", 0.0399, 0.3299, 0.9428], ["B", 0.0749, 0.4637, 0.734], ["B", 0.8801, 0.8453, 0.7736], ["B", 0.0267, 0.3449, 0.5595], ["O", 0.906, 0.5723, 0.2106], ["Be", 0.4887, 0.3211, 0.1013], ["Be", 0.6541, 0.0498, 0.4419], ["Be", 0.1403, 0.1415, 0.4631], ["Be", 0.2555, 0.2484, 0.0729], ["O", 0.39, 0.8492, 0.2097], ["Be", 0.8677, 0.7101, 0.2185], ["O", 0.0776, 0.0824, 0.8511], ["Be", 0.9154, 0.7578, 0.4651], ["N", 0.6885, 0.6676, 0.9877], ["Be", 0.8835, 0.1103, 0.1807], ["O", 0.9984, 0.4394, 0.0456], ["B", 0.8781, 0.4847, 0.2922], ["O", 0.0522, 0.261, 0.4745], ["B", 0.2812, 0.091, 0.2609], ["Be", 0.4063, 0.3785, 0.512], ["O", 0.5215, 0.5315, 0.6796], ["O", 0.5903, 0.9652, 0.7582], ["B", 0.8297, 0.9251, 0.5647], ["N", 0.1592, 0.5972, 0.5398], ["O", 0.1893, 0.7371, 0.3426], ["N", 0.8758, 0.9355, 0.6863], ["Be", 0.6892, 0.8891, 0.2685], ["Be", 0.5795, 0.2283, 0.6021], ["Be", 0.5793, 0.0784, 0.8339], ["O", 0.8337, 0.7297, 0.7666], ["N", 0.3891, 0.6916, 0.4785], ["O", 0.3888, 0.2639, 0.0211], ["Be", 0.0779, 0.8137, 0.3511], ["O", 0.7788, 0.4247, 0.0412], ["O", 0.6094, 0.565, 0.19], ["B", 0.2562, 0.9997, 0.0448], ["O", 0.2477, 0.3187, 0.1962], ["O", 0.918, 0.1725, 0.3015], ["O", 0.5205, 0.8179, 0.9869], ["O", 0.9371, 0.6205, 0.5112], ["Be", 0.1938, 0.7695, 0.9276], ["B", 0.2653, 0.2781, 0.3156], ["O", 0.9894, 0.0417, 0.1025], ["Be", 0.7483, 0.7642, 0.0767], ["O", 0.6293, 0.9154, 0.392], ["Be", 0.2943, 0.9332, 0.8775], ["Be", 0.0421, 0.5528, 0.943], ["N", 0.544, 0.7054, 0.8171], ["B", 0.0844, 0.0138, 0.1768], ["B", 0.8407, 0.1973, 0.8347], ["O", 0.9014, 0.2664, 0.9201], ["O", 0.6869, 0.539, 0.7906], ["O", 0.2947, 0.6832, 0.1239], ["Be", 0.4209, 0.7605, 0.878], ["O", 0.1501, 0.242, 0.9739], ["O", 0.7167, 0.5302, 0.5611], ["Be", 0.9704, 0.7606, 0.9759], ["B", 0.3241, 0.8094, 0.1221], ["O", 0.5569, 0.0652, 0.9779], ["B", 0.6445, 0.6627, 0.2645], ["O", 0.594, 0.966, 0.1785], ["N", 0.2811, 0.0686, 0.9364], ["N", 0.2668, 0.8731, 0.0253], ["B", 0.5919, 0.7299, 0.9353], ["N", 0.5406, 0.8368, 0.5873], ["O", 0.4054, 0.5046, 0.2249], ["Be", 0.4808, 0.5988, 0.4244], ["Be", 0.6578, 0.525, 0.0422], ["Be", 0.6543, 0.8182, 0.4837], ["B", 0.5033, 0.5105, 0.1503], ["B", 0.8823, 0.4794, 0.0004], ["O", 0.7951, 0.8147, 0.5165], ["O", 0.0844, 0.4415, 0.8504], ["Be", 0.469, 0.9546, 0.235], ["O", 0.8756, 0.1962, 0.7144], ["O", 0.9061, 0.3809, 0.5686], ["O", 0.7879, 0.4822, 0.3706], ["O", 0.3117, 0.6759, 0.9134], ["O", 0.456, 0.2923, 0.6101], ["B", 0.127, 0.913, 0.5387], ["Be", 0.7089, 0.0797, 0.9911], ["O", 0.4069, 0.0786, 0.2629], ["N", 0.8209, 0.0405, 0.5054], ["O", 0.7409, 0.9381, 0.015], ["Be", 0.925, 0.9031, 0.2847], ["O", 0.7389, 0.142, 0.8679], ["N", 0.8159, 0.9833, 0.2449], ["O", 0.9685, 0.3999, 0.2896], ["O", 0.8961, 0.7898, 0.09], ["O", 0.0365, 0.8447, 0.489], ["Be", 0.4508, 0.3994, 0.3174], ["Be", 0.8401, 0.5071, 0.5108], ["Be", 0.9184, 0.6244, 0.7834], ["O", 0.6412, 0.1358, 0.3277], ["B", 0.0393, 0.6038, 0.5733], ["O", 0.0605, 0.9394, 0.2706], ["Be", 0.4047, 0.4661, 0.7015], ["Be", 0.8689, 0.0737, 0.643], ["Be", 0.8489, 0.0738, 0.3696], ["N", 0.7188, 0.7511, 0.22], ["N", 0.1181, 0.3966, 0.6337], ["Be", 0.3987, 0.4093, 0.9521], ["Be", 0.657, 0.4599, 0.6612], ["Be", 0.5282, 0.8411, 0.7385], ["Be", 0.8026, 0.2816, 0.0293], ["O", 0.2244, 0.8445, 0.578], ["O", 0.1574, 0.5303, 0.2135], ["O", 0.4774, 0.1715, 0.8111], ["Be", 0.6578, 0.5169, 0.4375], ["Be", 0.5681, 0.983, 0.6258], ["Be", 0.2088, 0.6506, 0.2429], ["Be", 0.8557, 0.9331, 0.0959], ["O", 0.6093, 0.6539, 0.3837], ["Be", 0.2704, 0.4599, 0.1696], ["Be", 0.6913, 0.0706, 0.2151], ["O", 0.3796, 0.8627, 0.7847], ["B", 0.2972, 0.6132, 0.0174], ["N", 0.2234, 0.1625, 0.3492], ["O", 0.9532, 0.8639, 0.8755], ["Be", 0.4288, 0.1458, 0.94], ["O", 0.7665, 0.1657, 0.1011], ["B", 0.4579, 0.77, 0.5319], ["O", 0.3238, 0.4662, 0.589], ["B", 0.1657, 0.1326, 0.9136], ["N", 0.2116, 0.0541, 0.1561], ["B", 0.2055, 0.488, 0.5799], ["O", 0.5057, 0.2977, 0.2335], ["O", 0.3867, 0.3926, 0.8143], ["O", 0.016, 0.5728, 0.7006], ["Be", 0.0305, 0.4866, 0.187], ["O", 0.3341, 0.3492, 0.3872], ["O", 0.1251, 0.0325, 0.54], ["Be", 0.431, 0.2779, 0.7466], ["Be", 0.0581, 0.9494, 0.8338]]}, "structure_after_r2scan": {"lattice_angstrom": [[11.118, -0.16, -0.196], [-0.16, 11.064, -0.011], [-0.196, -0.011, 11.34]], "sites_fractional": [["B", 0.5798, 0.595, 0.7597], ["Be", 0.2597, 0.8589, 0.7177], ["Be", 0.5852, 0.9354, 0.0403], ["N", 0.5226, 0.4529, 0.041], ["O", 0.9344, 0.7734, 0.3252], ["O", 0.6786, 0.3159, 0.6432], ["Be", 0.5226, 0.1707, 0.2919], ["Be", 0.8107, 0.2937, 0.633], ["N", 0.8946, 0.5646, 0.9079], ["Be", 0.7627, 0.6239, 0.8713], ["Be", 0.9818, 0.2863, 0.3551], ["O", 0.5214, 0.4626, 0.4282], ["O", 0.2886, 0.4874, 0.0238], ["O", 0.0874, 0.6898, 0.9733], ["Be", 0.2383, 0.6837, 0.4539], ["O", 0.1731, 0.866, 0.8258], ["O", 0.5771, 0.0972, 0.5472], ["Be", 0.0412, 0.3314, 0.9446], ["B", 0.0754, 0.4684, 0.7405], ["B", 0.8762, 0.8426, 0.7695], ["B", 0.0278, 0.346, 0.563], ["O", 0.902, 0.5756, 0.2066], ["Be", 0.4906, 0.3198, 0.1048], ["Be", 0.6537, 0.0512, 0.4412], ["Be", 0.1417, 0.1489, 0.4612], ["Be", 0.2591, 0.2452, 0.0726], ["O", 0.4063, 0.8386, 0.2201], ["Be", 0.8669, 0.7144, 0.2149], ["O", 0.0755, 0.0822, 0.848], ["Be", 0.9133, 0.7599, 0.4644], ["N", 0.6918, 0.6653, 0.9859], ["Be", 0.8886, 0.1131, 0.1859], ["O", 0.9969, 0.4402, 0.0463], ["B", 0.8757, 0.4908, 0.2912], ["O", 0.0615, 0.2738, 0.4722], ["B", 0.2889, 0.0835, 0.2697], ["Be", 0.3999, 0.3753, 0.5107], ["O", 0.5199, 0.5329, 0.6709], ["O", 0.5902, 0.9674, 0.7503], ["B", 0.8218, 0.9231, 0.5598], ["N", 0.1571, 0.5965, 0.5413], ["O", 0.1824, 0.7313, 0.334], ["N", 0.8724, 0.9317, 0.6804], ["Be", 0.6912, 0.8946, 0.2616], ["Be", 0.5735, 0.2272, 0.5984], ["Be", 0.5752, 0.076, 0.8312], ["O", 0.8284, 0.7254, 0.7625], ["N", 0.383, 0.6842, 0.4669], ["O", 0.3917, 0.2606, 0.0209], ["Be", 0.0776, 0.8138, 0.3541], ["O", 0.7766, 0.4214, 0.0354], ["O", 0.6158, 0.5634, 0.1947], ["B", 0.2624, 0.9983, 0.0521], ["O", 0.2503, 0.3133, 0.1938], ["O", 0.9208, 0.1769, 0.3061], ["O", 0.5225, 0.8104, 0.9872], ["O", 0.9356, 0.6242, 0.5158], ["Be", 0.1976, 0.7691, 0.9343], ["B", 0.2661, 0.2754, 0.3129], ["O", 0.9911, 0.0441, 0.1083], ["Be", 0.7473, 0.7737, 0.0721], ["O", 0.6097, 0.9154, 0.3773], ["Be", 0.2988, 0.9322, 0.8875], ["Be", 0.0416, 0.5559, 0.9453], ["N", 0.5443, 0.7046, 0.8138], ["B", 0.089, 0.0148, 0.1828], ["B", 0.8399, 0.1955, 0.8345], ["O", 0.9031, 0.2657, 0.9204], ["O", 0.6833, 0.5351, 0.7894], ["O", 0.2994, 0.6789, 0.1233], ["Be", 0.4222, 0.7592, 0.8783], ["O", 0.15, 0.242, 0.976], ["O", 0.7195, 0.5292, 0.5609], ["Be", 0.971, 0.7661, 0.9792], ["B", 0.3385, 0.8064, 0.1285], ["O", 0.5563, 0.0598, 0.9728], ["B", 0.6466, 0.6677, 0.2627], ["O", 0.5945, 0.9744, 0.1746], ["N", 0.2781, 0.0678, 0.9432], ["N", 0.2824, 0.8732, 0.0326], ["B", 0.5941, 0.7256, 0.9331], ["N", 0.5337, 0.8353, 0.5814], ["O", 0.4095, 0.5032, 0.224], ["Be", 0.4815, 0.599, 0.4163], ["Be", 0.6599, 0.5232, 0.0417], ["Be", 0.6417, 0.8083, 0.4643], ["B", 0.5072, 0.5103, 0.1514], ["B", 0.8809, 0.4778, 0.9959], ["O", 0.7863, 0.8144, 0.5039], ["O", 0.0854, 0.446, 0.8557], ["Be", 0.4914, 0.9432, 0.2659], ["O", 0.8717, 0.1949, 0.7158], ["O", 0.9047, 0.3759, 0.5655], ["O", 0.7884, 0.4893, 0.3706], ["O", 0.3103, 0.6732, 0.9146], ["O", 0.4506, 0.2898, 0.6098], ["B", 0.1248, 0.9254, 0.5439], ["Be", 0.7088, 0.0741, 0.9897], ["O", 0.4143, 0.0701, 0.2823], ["N", 0.8112, 0.0418, 0.5049], ["O", 0.7413, 0.933, 0.0189], ["Be", 0.9263, 0.9085, 0.2924], ["O", 0.7374, 0.1393, 0.8687], ["N", 0.8176, 0.9865, 0.247], ["O", 0.9652, 0.4062, 0.2902], ["O", 0.9006, 0.7947, 0.092], ["O", 0.0416, 0.8424, 0.4912], ["Be", 0.4531, 0.3986, 0.3165], ["Be", 0.8412, 0.5064, 0.5109], ["Be", 0.9156, 0.6229, 0.7812], ["O", 0.6535, 0.1398, 0.3283], ["B", 0.0393, 0.6082, 0.5778], ["O", 0.0633, 0.9437, 0.2781], ["Be", 0.4047, 0.4626, 0.6981], ["Be", 0.8675, 0.0724, 0.642], ["Be", 0.8415, 0.0816, 0.3705], ["N", 0.7179, 0.7577, 0.2152], ["N", 0.1156, 0.399, 0.644], ["Be", 0.4, 0.4062, 0.951], ["Be", 0.656, 0.4599, 0.6585], ["Be", 0.5262, 0.8398, 0.7339], ["Be", 0.8026, 0.2794, 0.0251], ["O", 0.2262, 0.8758, 0.5931], ["O", 0.1589, 0.5252, 0.2095], ["O", 0.4715, 0.168, 0.8108], ["Be", 0.6599, 0.5186, 0.4375], ["Be", 0.562, 0.9821, 0.6189], ["Be", 0.2084, 0.6504, 0.232], ["Be", 0.8624, 0.9371, 0.0992], ["O", 0.6102, 0.6656, 0.382], ["Be", 0.2713, 0.4564, 0.1672], ["Be", 0.6946, 0.0786, 0.2109], ["O", 0.381, 0.8651, 0.7919], ["B", 0.2989, 0.6091, 0.017], ["N", 0.228, 0.1589, 0.3514], ["O", 0.9498, 0.8636, 0.8734], ["Be", 0.4277, 0.1433, 0.9393], ["O", 0.7685, 0.1645, 0.1004], ["B", 0.447, 0.7674, 0.5264], ["O", 0.3202, 0.4614, 0.5855], ["B", 0.1642, 0.1323, 0.9153], ["N", 0.2176, 0.0489, 0.1618], ["B", 0.2029, 0.4872, 0.5839], ["O", 0.5062, 0.2947, 0.2364], ["O", 0.3888, 0.3918, 0.8124], ["O", 0.0211, 0.5809, 0.7051], ["Be", 0.0269, 0.4869, 0.1851], ["O", 0.3343, 0.3527, 0.3839], ["O", 0.1071, 0.0451, 0.5381], ["Be", 0.428, 0.2752, 0.7454], ["Be", 0.059, 0.9466, 0.8338]]}, "run_times": ["r²SCAN and HSE06 on the channel's crystal in our DFT code (4 atoms): 11 s on 16 vCPUs (Intel Xeon).", "melt, quench and vibrations of the glass with PET-MAD, 6 runs (151 atoms): 2,880 to 4,145 s each on 4 vCPUs (AMD EPYC).", "r²SCAN relaxation of the glass in our DFT code, 6 runs (151 atoms): 141 to 444 s each on 16 vCPUs (Intel Xeon).", "levels of the glass in our DFT code, once with HSE06 and twice with dielectric-dependent PBE0, 6 runs (151 atoms): 191 to 449 s each on 16 vCPUs (Intel Xeon).", "melt and quench of the insulator on the channel with PET-MAD, 10 runs (334 atoms): 776 to 3,225 s each on 16 vCPUs (AMD EPYC, Intel Xeon).", "r²SCAN relaxation of the stack in our DFT code, 10 runs (424 atoms): 281 to 1,135 s each on 16 vCPUs (Intel Xeon)."]}